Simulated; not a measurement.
{"formula": "EuGa2Br8", "space_group": "C2/m", "property": "band gap", "method": {"name": "HSE06, without phonons or spin–orbit coupling", "program": "our DFT code", "known_error": "In our tests on three rock-salt chalcogenides of divalent europium, HSE06's gap was 1 to 1.5 eV narrower than the measured one, and we have no test on its other compounds."}, "notes": ["With divalent europium this gap depends on the code: VASP's is usually about 0.3 eV narrower than our DFT code's.", "HSE06 with spin–orbit coupling isn't set up here for magnets.", "Coordinates of k are in the reciprocal axes of the conventional cell.", "The remaining notes are on the crystal's structure and ground state.", "r²SCAN can make the volume of a compound of divalent Eu 5% too small.", "r²SCAN puts europium's filled 4f states too high, so the real gap may be much wider than r²SCAN's.", "r²SCAN+rVV10 can choose the wrong magnetic order, or give one to a crystal that really has none."], "caution": "The crystal's structure or ground state is in some doubt; see the notes after the results.", "values": {"band_gap_eV": 2.57, "gap_type": "direct", "valence_top_at": "Γ", "conduction_bottom_at": "Γ", "least_direct_gap_eV": 2.57, "band_gap_with_spin_orbit_eV": null}, "structure": {"cell": {"a": 13.364, "b": 8.057, "c": 7.052, "beta": 102.78}, "sites": [["Eu", "2a", 0, 0, 0], ["Ga", "4i", 0.1999, 0, 0.6737], ["Br", "4i", 0.1821, 0, 0.3325], ["Br", "4i", 0.3748, 0, 0.7937], ["Br", "8j", 0.1125, 0.2287, 0.768]], "relaxed_in": "r²SCAN+rVV10", "starting_structure": "a guess, made by putting other elements into another crystal's structure, and relaxing or resizing it with learned potentials"}, "ground_state": {"method": "r²SCAN+rVV10", "program": "our DFT code", "energy_above_hull_meV_per_atom": 8, "band_gap_eV": 0.46, "magnetic_order": "ferromagnetic", "kind_of_order_is_decided_in_this_method": false}, "notes_on_the_results": {"notes": ["Both edges belong to the majority spin.", "The valence bands are as high at the zone-boundary point k = (0, 0, 0.5), to within 0.01 eV.", "The remaining notes are on the crystal's structure and ground state.", "The crystal's relaxation moved far from the starting structure.", "The magnetic order is undecided, since the lowest states are too close to rank with confidence. The spins lie 7.1 Å or more apart and hardly couple, so they would be paramagnetic at all but the lowest temperatures."]}, "run_times": {"this_property": ["Our DFT code, HSE06 single point with band energies (11 atoms, 3×3×3 k-mesh, bands at 5 k-points, spin-polarised): 22 s on 16 vCPUs (AMD EPYC)."]}}